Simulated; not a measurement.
{"formula": "LaPd2Ge2", "space_group": "P4/nmm", "property": "plasma frequency and Fermi velocity", "method": {"name": "r²SCAN", "program": "The DFT code and BoltzTraP2 26.3.1", "known_error": "In our tests on 28 metals, its plasma frequencies missed the measured ones by 13% in the median and were mostly too high, most of all in the magnets Fe and FeSn, at 1.7 and 2.6 times the measured."}, "notes": ["BoltzTraP2 interpolated the bands from 660 irreducible k-points. The sums over the Fermi surface are at 300 K, without spin–orbit coupling. The plasma frequency is Drude's, unscreened. All electrons are taken to have one mean free path λ, which isn't calculated. Correlations that make electrons heavier are left out."], "values": {"plasma_frequency_eV": 4.55, "rms_fermi_velocity_1e5_m_per_s": 5.38, "resistivity_times_mean_free_path_1e-16_ohm_m2": 13.5, "lowest_plasma_frequency_eV": 2.93, "highest_plasma_frequency_eV": 5.17, "resistivity_times_mean_free_path_along_best_axis_1e-16_ohm_m2": 10.6, "resistivity_times_mean_free_path_along_worst_axis_1e-16_ohm_m2": 30.6}, "structure": {"origin_choice": 2, "cell": {"a": 4.405, "c": 10.043}, "sites": [["La", "2c", 0.25, 0.25, 0.2538], ["Pd", "2a", 0.75, 0.25, 0], ["Pd", "2c", 0.25, 0.25, 0.6243], ["Ge", "2b", 0.75, 0.25, 0.5], ["Ge", "2c", 0.25, 0.25, 0.8727]], "relaxed_in": "r²SCAN", "starting_structure": "a calculated one from the Alexandria database"}, "ground_state": {"method": "r²SCAN", "program": "dft", "energy_above_hull_meV_per_atom": 0, "magnetic_order": "none"}, "notes_on_the_results": {"notes": ["The plasma frequency is 5.17 eV in the ab plane and 2.93 along c, with a root mean square of 4.55. On their own k-mesh, these sums have 0.53 states per eV and atom at the Fermi level.", "The resistivity times λ is 10.6 × 10⁻¹⁶ Ω m² in the ab plane and 30.6 along c, with a harmonic mean of 13.5."]}, "run_times": {"this_property": ["r²SCAN single point with band energies (10 atoms, 256 k-points, bands at 50 k-points): 18 s on 4 vCPUs (AMD EPYC).", "r²SCAN single point with band energies, 6 runs (10 atoms, 256 k-points): from 9 s (bands at 115 k-points) to 26 s (bands at 660 k-points) on 16 vCPUs, summing to 2.0 min.", "BoltzTraP2, band interpolation and Boltzmann transport, 4 runs (10 atoms, 7 bands): from 3 s (50 irreducible k-points) to 7 s (660 irreducible k-points) on 4 vCPUs (Intel Xeon), summing to 19 s.", "Together these used 34 vCPU-minutes."]}}